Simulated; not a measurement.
{"formula": "PrInO3", "space_group": "Pnma", "property": "band gap under pressure", "method": {"name": "r²SCAN, from cells of slightly less and more volume with the shape and atoms relaxed, at 0 K", "program": "our DFT code", "known_error": "In our tests of r²SCAN on nine mostly stiff crystals without moments, the gap's dE/d ln V was on average 1.0 eV from the measured one and its dE/dP 7 meV per GPa, though a soft crystal's error per GPa can be many times that; none of those tests used our PAW files with 4f in the core."}, "notes": ["With 4f held in the core, the band edges are those of the other electrons, and the real crystal may have a 4f level between them.", "The remaining notes are on the crystal's structure and ground state.", "Pr is calculated as trivalent, with its 4f electrons held in the core, so their moment and levels are left out. Its PAW file is pslibrary's, regenerated with an added f projector that was set by agreement with VASP.", "Pr's filled 4f level can really lie above the anions' bands, and narrow the gap greatly.", "The gap in r²SCAN is usually too narrow, unless a real 4f level lies inside it."], "caution": "The crystal's structure or ground state is in some doubt; see the notes after the results.", "structure": {"cell": {"a": 5.958, "b": 8.205, "c": 5.676}, "sites": [["Pr", "4c", 0.0606, 0.25, 0.4812], ["In", "4a", 0, 0, 0], ["O", "4c", 0.4526, 0.25, 0.6182], ["O", "8d", 0.1971, 0.5618, 0.6945]], "relaxed_in": "r²SCAN", "starting_structure": "a calculated one from the Materials Project"}, "values": {"gap_slope_with_pressure_meV_per_GPa": 43.8, "gap_slope_with_log_volume_eV": -7.07, "least_direct_gap_slope_with_log_volume_eV": -7.07, "hydrostatic_bulk_modulus_GPa": 161}, "ground_state": {"method": "r²SCAN", "program": "our DFT code", "energy_above_hull_meV_per_atom": 0, "band_gap_eV": 3.39, "magnetic_order_without_4f_moments": "none"}, "notes_on_the_results": {"notes": ["With 2% less and more volume (steps of 0.02 in ln V), and the shape and atoms relaxed, the pressure changes by +3.39 and −3.07 GPa, which is a bulk modulus of 161 GPa. Each 1% of volume changes a by 0.24%, b by 0.44% and c by 0.32%.", "The r²SCAN gap changes by +143 meV when squeezed and by −140 meV when stretched, so dE/d ln V is −7.07 eV and dE/dP is 43.8 meV per GPa.", "The gap stays direct, so the least direct gap has nearly the same slope.", "The remaining notes are on the crystal's structure and ground state.", "Learned potentials relaxed some other structures of this formula and put them higher, and DFT didn't calculate them, so one may still be lower."]}, "run_times": {"this_property": ["Our DFT code, r²SCAN relaxation in a fixed cell, 8 runs (20 atoms, 150 k-points): from 13 s (2 steps) to 22 s (4 steps) on 16 vCPUs (AMD EPYC), summing to 2.4 min.", "Our DFT code, r²SCAN single point with band energies, 3 runs (20 atoms, 36 k-points, bands at 47 k-points): 8 to 11 s each on 16 vCPUs (AMD EPYC), summing to 28 s.", "Together these used 46 vCPU-minutes."]}}